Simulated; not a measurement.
{"title": "A matched pair for the selective deposition of HfO₂: Hf(OiPr)₄, with Hacac as the inhibitor, on W(110) and on Si₃N₄", "precursor": "Hf(OiPr)₄ [tetraisopropoxohafnium]", "inhibitor": "Hacac [acetylacetone (enol)]", "co-reactant": "H₂O [water]", "series": ["Selective deposition: each precursor, after Hacac [acetylacetone (enol)], on two surfaces. The first is bare W(110), and the second is amorphous Si₃N₄ with 4.3 NH₂ and 4.3 NH per nm²", "Selective deposition: Hf(OiPr)₄ [tetraisopropoxohafnium], after each inhibitor, on two surfaces. The first is bare W(110), and the second is amorphous Si₃N₄ with 4.3 NH₂ and 4.3 NH per nm²"], "method": "Plane-wave PAW DFT, on periodic slabs. Learned potentials quenched any glass and proposed the poses and paths, and r²SCAN+rVV10 refined the lowest, so it gives the structures, bond lengths and charges. The other functionals' energies are single points on those structures, with hybrids only where the slab has a gap. A lower pose or path may exist, and only a few sorts of first reaction were searched. On a layer those were up to three sorts at what is left of the surface, and one attack on the inhibitor.", "known_errors": "Such calculations failed our test of whether they predict a measured selectivity. A kinetic rule, which we fixed beforehand, turned their energies into a call of growth on one surface, on the other, or with no selectivity. It was right for 22 of 50 published cases (44%), where always saying “no selectivity” is right for 25. Of the 25 selective cases it got 6 and had 3 backwards, and it called 9 of the other 25 selective. Where all the functionals agreed it was right for 19 of 38. On 24 further cases it got 11, as does that same guess. This tests the slabs, the energies and that rule together, and says nothing of any one energy's accuracy. The simpler comparisons of rates that are given here weren't tested themselves, and neither they nor the methods' agreement should be read as a forecast of whether or where a film grows. Each surface is one small, ideal patch, which is taken to stay as it is. A rate is that of the most reactive site that was found, however scarce, so a face with few such sites can seem as reactive as one with many. Steps, grain boundaries, dirt, later reactions, the precursor's decomposition in the gas and the growth of nuclei are left out, so a ratio of first steps' rates isn't a film's selectivity. This method's transition states missed our check against measurements: r²SCAN+rVV10 put 18 of 19, mostly of small molecules on silicon and metals, lower against the gas than experiments do, and was off by 0.38 eV on average (76% of their mean size, or 3.7 decades in a rate at 250 °C), and rev-vdW-DF2 by 0.30 eV (59%). A second check judged r²SCAN+rVV10's mean errors by pass marks that we fixed beforehand. Its measurements are mostly of small molecules, and its desorptions mostly of weakly bound ones, near 200 K. The 55 free-energy barriers to desorption from metals were 22% off, mostly too high, which passes, but is no better than guessing one value for all (rev-vdW-DF2 was 30% off, mostly too low, and misses). Without Au and Ag r²SCAN+rVV10's error is 32%, which would miss. The 31 on bare oxides and graphite were 18% off, which passes (rev-vdW-DF2 was 29% off, and misses). The 20 prefactors of desorption were 1.5 decades off, mostly too high, which only just passes, but is no better than guessing one value for all. The 16 free-energy barriers to a first reaction on metals were 26% off, mostly too low, which misses (rev-vdW-DF2 was 26% off, mostly too low, and misses). The 14 free-energy barriers to a layer's decomposition on metals were 51% off, mostly too high, which misses, and is no better than guessing one value for all (rev-vdW-DF2 was 50% off, and misses). The worst was four times too high, in a perfect layer that left its fragments no free site, and 3 more layers gave no value. The 10 chances that a precursor reacts at a collision were 4.2 decades off, too high in 8, which misses, and is no better than guessing one value for all (rev-vdW-DF2 was 4.0 decades off, too high in 8, and misses). About half of those references are our estimates from the dose that saturates a face, whereas the calculation is for its best site. The 12 chances that H₂ or CH₄ reacts at a collision with a metal were 1.6 decades off, too high in 12, which passes (rev-vdW-DF2 was 1.0 decades off, too high in 10, and passes). The 43 full layers' densities were 27% off, which misses. On metals the outcome was right for 42 of 43 molecules that react on heating, and 18 of 27 that leave whole, which misses. Another 5 of its slowest cases hadn't ended. No rate was checked for a precursor of Mo, Ru or Hf, on a native oxide, or for any precursor on a layer. The Si₃N₄ slab isn't in its lowest form. The values here count from the slab as it was prepared, unless they say otherwise.", "definitions": "Energies are electronic ones, in eV, with no zero-point term. A binding energy, a top and a reaction energy count from the surface and the molecule apart, and are negative where they lie lower. A reaction's top is its highest saddle, or what stands in for one, and its products may lie higher still. Its barrier is that top above the whole molecule's bound state, as it's given. No barrier was searched between that state and the gas or a path's start, so the desorption barrier is taken as the binding's size. A reaction's values are those of the site where its path was followed, and its product may lie lower at another. A table of the fastest reaction's rates takes each method's own fastest at each temperature. But on a layer each reaction's way in from the gas was followed too, and gives the top where it's the harder step. A layer's loss counts from the intact layer, with any co-reactant apart. It's that of one of the better-held molecules, so a weaker one may go sooner, and the last ones later. A method that has no value for it is given r²SCAN+rVV10's in the fates. Those and the uptakes are a freshly dosed layer's, before any co-reactant. A star marks what is bound to the surface, and ·H a molecule or ligand that has taken up a hydrogen.", "rates": {"about": "Rates are by transition-state theory, from each named method's energies on r²SCAN+rVV10's structures, with a value for each temperature. The spread is the range of the methods' logarithms. rev-vdW-DF2 and optB88-vdW are close kin, so their agreement shows little. Gases are ideal, with their translation, rigid rotation, symmetry number and spin. Calculated vibrations are r²SCAN+rVV10's harmonic ones, of the whole molecule and of the surface's light atoms that it engages. A small imaginary one counts as real, and any under 50 cm⁻¹ is raised to that. Estimated vibrations come from a rule of ours, which turns a gas's rigid motions into soft vibrations and is fitted to calculated ones, so their prefactors are only typical ones. On 919 calculated states, most of them outside that fit, it misses the free energy's thermal part by 12% on average (about 13-fold in a rate at 280 °C), and by far more with bulky ligands, so it's shifted to match a like calculated state where there is one. For a bulky precursor that is bonded or reacting on an insulator's layer, that shift instead comes from fits of ours to how tightly its structure is held, made on about 4,000 calculated states. With each face left out in turn, they miss those states' thermal part by 5% on average (about threefold in a rate at 250 °C). They're less sure in the most crowded states, and at a top that is no saddle. On a conductor's layer the same fits are used, and are less sure, since they were made on insulators. They're corrected there by half of their mean miss on the clean face, for that precursor or else for others. Every site is taken to cover 0.2 nm², to match the calculated one, to ignore its neighbours and to trap each molecule that strikes it while it's empty. Desorption follows from that by detailed balance. “At once” marks a constant over kT/h, about 10¹³ s⁻¹, where this theory fails and no spread is given. A reaction's rate is how fast an unreacted site is converted for good, if that were its only reaction. A product can fall back until its by-product leaves, or until a further step uses it up, which is assumed to take a second. Only the time that a site spends unreacted is counted, so a rate can exceed that step's. A layer's group that leaves as a molecule counts as lost only once it's in the gas. An H atom that splits off an arriving molecule on a metal is assumed not to return. The rate includes the wait for a molecule, so it can't exceed the collisions, and methods that all reach that limit may still differ on the barrier. Tunnelling, other conformers and a weakly bound molecule's free gliding are left out, so the spread isn't the whole error. These are single steps on an ideal face, and not rates of growth.", "celsius": [150, 250, 350], "pressures_Pa": {"precursor": 10, "inhibitor": 100, "co-reactant": 100}}, "surfaces": {"W(110)": {"is": "bare W(110)", "work_function_eV": {"r²SCAN+rVV10": 4.99}}, "Si₃N₄": {"is": "amorphous Si₃N₄ with 4.3 NH₂ and 4.3 NH per nm²", "note": "This is one patch of 1.2 nm² of one glass, whose sites differ from each other and from other patches'. Its top has tetrahedra that share an edge, which may be unusually reactive.", "slab's_band_edges_from_the_vacuum_eV": {"r²SCAN+rVV10": {"highest_filled": -4.53, "lowest_empty": -0.76}, "HSE06-D3(BJ)": {"highest_filled": -5.15, "lowest_empty": -0.75}}}}, "precursor_on_the_clean_surfaces": {"W(110)": {"cell": "1.48 nm², 84 atoms before the gas, 3×3 k-points and 540 eV", "whole_molecule": {"held_by": "4 bonds between its Hf and the face's W and 3 bonds between its O and the face's W", "shortest_distances_Å": {"its Hf to the face's W": 2.79, "its O to the face's W": 2.07}, "its_most_stretched_bond": "Hf–O, by 13%", "bader_charge_of_the_bound_molecule_e": -0.53, "binding_energy_eV": {"r²SCAN+rVV10": -4.01, "rev-vdW-DF2": -3.39, "optB88-vdW": -3.57, "spread": "0.62 eV (15%)"}, "vibrations": "calculated", "desorption": {"log10_prefactor_per_second_at_250_C": 23.0, "log10_rate_constant_per_second": {"r²SCAN+rVV10": [-24.8, -15.6, -9.5], "rev-vdW-DF2": [-17.4, -9.7, -4.5], "optB88-vdW": [-19.6, -11.4, -5.9], "spread": [7.4, 5.9, 5.0]}}}, "fastest_reaction_by_r²SCAN+rVV10_at_250_C": {"equation": "Hf(OiPr)₄ → C₁₂H₂₇HfO₄* + H*, by C–H scission", "sort": "scission of one of its C–H bonds", "lengths_at_its_top_Å": {"C–H, parting": 1.47}, "bader_charge_of_the_gas's_atoms_at_its_end_e": -1.52, "reaction_energy_eV": {"r²SCAN+rVV10": -4.68, "rev-vdW-DF2": -3.93, "optB88-vdW": -4.0, "spread": "0.75 eV (16%)"}, "vibrations": "calculated and estimated", "log10_prefactor_per_second_at_250_C": 12.7}, "other_reactions": [{"equation": "Hf(OiPr)₄ → Hf(OiPr)₃* + OiPr*", "doubts": ["Some of these results are doubtful; see the notes after them."], "r²SCAN+rVV10": {"reaction_energy_eV": -3.89}, "notes_on_the_results": {"doubts": ["At 250 °C its product mostly falls back.", "A path with a saddle 0.23 eV lower was passed over, for its poorer product or its other stages.", "Its reaction energy is that of a lower form of the product, to which no way was calculated."]}}]}, "Si₃N₄": {"cell": "2.33 nm², 210 atoms before the gas, 1×1 k-points and 540 eV", "whole_molecule": {"held_by": "1 bond between its O and the face's Si, 2 bonds between its Hf and the face's N and 1 hydrogen bond between its O and the face's H", "shortest_distances_Å": {"its O to the face's Si": 1.83, "its Hf to the face's N": 2.28, "its O to the face's H": 2.21}, "its_most_stretched_bond": "Hf–O, by 18%", "bader_charge_of_the_bound_molecule_e": -0.16, "binding_energy_eV": {"r²SCAN+rVV10": -2.09, "rev-vdW-DF2": -1.73, "optB88-vdW": -2.18, "HSE06-D3(BJ)": -2.15, "ωB97M-V": -2.31, "spread": "0.58 eV (28%)"}, "vibrations": "calculated", "desorption": {"log10_prefactor_per_second_at_250_C": 23.4, "log10_rate_constant_per_second": {"r²SCAN+rVV10": [-0.1, 4.4, 7.4], "rev-vdW-DF2": [4.2, 7.9, 10.4], "optB88-vdW": [-1.2, 3.6, 6.7], "HSE06-D3(BJ)": [-0.8, 3.9, 7.0], "ωB97M-V": [-2.8, 2.3, 5.7], "spread": [7.0, 5.6, 4.7]}}}, "fastest_reaction_by_r²SCAN+rVV10_at_250_C": {"equation": "N–H* + Hf(OiPr)₄ → N–Hf(OiPr)₃* + iPrOH", "sort": "exchange of its OiPr with the face's N–H", "lengths_at_its_top_Å": {"N–H, parting": 1.36, "H–O, forming": 1.16, "Hf–N, forming": 2.28}, "reaction_energy_with_the_by_product_in_the_gas_eV": {"r²SCAN+rVV10": -0.59, "rev-vdW-DF2": -0.42, "optB88-vdW": -0.68, "HSE06-D3(BJ)": -0.76, "ωB97M-V": -0.69, "spread": "0.34 eV (58%)"}, "desorption_barrier_of_the_by_product_eV": {"r²SCAN+rVV10": 0.69, "rev-vdW-DF2": 0.52, "optB88-vdW": 0.68, "HSE06-D3(BJ)": 0.57, "ωB97M-V": 0.71, "spread": "0.19 eV (28%)"}, "vibrations": "calculated", "log10_prefactor_per_second_at_250_C": 13.4}}}, "inhibitor_on_the_clean_surfaces": {"W(110)": {"cell": "1.13 nm², 64 atoms before the gas, 3×3 k-points and 540 eV", "whole_molecule": {"held_by": "2 bonds between its O and the face's W and 6 bonds between its C and the face's W", "shortest_distances_Å": {"its O to the face's W": 2.01, "its C to the face's W": 2.2}, "its_most_stretched_bond": "C–O, by 11%", "bader_charge_of_the_bound_molecule_e": -1.36, "binding_energy_eV": {"r²SCAN+rVV10": -3.12, "rev-vdW-DF2": -2.61, "optB88-vdW": -2.42, "spread": "0.70 eV (22%)"}, "vibrations": "calculated", "desorption": {"log10_prefactor_per_second_at_250_C": 20.7, "log10_rate_constant_per_second": {"r²SCAN+rVV10": [-16.9, -9.7, -4.8], "rev-vdW-DF2": [-10.7, -4.7, -0.6], "optB88-vdW": [-8.5, -2.9, 0.9], "spread": [8.4, 6.8, 5.7]}}}, "fastest_reaction_by_r²SCAN+rVV10_at_250_C": {"equation": "Hacac → C₅H₇O₂* + H*, by C–H scission", "doubts": ["Some of these results are doubtful; see the notes after them."], "sort": "scission of one of its C–H bonds", "lengths_at_its_top_Å": {"C–H, parting": 1.46}, "bader_charge_of_the_gas's_atoms_at_its_end_e": -1.91, "vibrations": "calculated", "log10_prefactor_per_second_at_250_C": 13.2, "notes_on_the_results": {"doubts": ["Its reaction energy is that of a lower form of the product, to which no way was calculated."]}}, "other_reactions": [{"equation": "Hacac → acac* + H*, by O–H scission"}]}, "Si₃N₄": {"cell": "1.16 nm², 105 atoms before the gas, 1×1 k-points and 540 eV", "whole_molecule": {"held_by": "2 hydrogen bonds between its O and the face's H", "shortest_distances_Å": {"its O to the face's H": 2.11}, "bader_charge_of_the_bound_molecule_e": 0.0, "binding_energy_eV": {"r²SCAN+rVV10": -0.72, "rev-vdW-DF2": -0.67, "optB88-vdW": -0.85, "HSE06-D3(BJ)": -0.76, "ωB97M-V": -0.76, "spread": "0.18 eV (25%)"}, "vibrations": "calculated", "desorption": {"log10_prefactor_per_second_at_250_C": 17.4, "log10_rate_constant_per_second": {"r²SCAN+rVV10": [10.2, 11.6, 12.5], "rev-vdW-DF2": [10.8, 12.0, 12.9], "optB88-vdW": [8.6, 10.3, 11.4], "HSE06-D3(BJ)": [9.7, 11.2, 12.2], "ωB97M-V": [9.6, 11.1, 12.1], "spread": [2.2, 1.7, 1.5]}}}, "fastest_reaction_by_r²SCAN+rVV10_at_250_C": {"equation": "NH₂* + Hacac → acac* + NH₃ (one of its paths)", "doubts": ["Its top is the highest structure on the lowest way through all that DFT's search calculated, and may be no true saddle.", "Some of these results are doubtful; see the notes after them."], "sort": "condensation of its O–H with the face's N–H group", "lengths_at_its_top_Å": {"O–H, parting": 1.83, "H–N, forming": 1.02, "Si–O, forming": 1.73}, "reaction_energy_with_the_by_product_in_the_gas_eV": {"r²SCAN+rVV10": -0.43, "rev-vdW-DF2": -0.37, "optB88-vdW": -0.56, "HSE06-D3(BJ)": -0.5, "ωB97M-V": -0.58, "spread": "0.21 eV (49%)"}, "vibrations": "calculated", "log10_prefactor_per_second_at_250_C": 11.9, "notes_on_the_results": {"doubts": ["An approximate top stands in for its transition state, so its rate is rough."]}}, "other_reactions": [{"equation": "Hacac → acac* + H*, by O–H scission, opening one of the face's Si–N bonds", "notes_on_the_results": {"doubts": ["At 250 °C its product mostly falls back."]}}, {"equation": "NH₂* + Hacac → acac* + NH₃ (one of its paths)", "r²SCAN+rVV10": {"reaction_energy_with_the_by_product_in_the_gas_eV": -0.04, "the_same_with_the_product_settled_to_a_lower_form_which_the_rates_do_not_use_eV": -0.2}}]}}, "inhibitor_layers": {"W(110)": {"form": "a layer of C₅H₇O₂ from Hacac, held by C–W and O–W bonds (Hacac → C₅H₇O₂* + ½ H₂)", "molecules_in_the_cell": 4, "molecules_per_nm2": 2.7, "height_Å": 4.1, "bonds_to_the_face": {"C–W": {"for_each_molecule": 4.0, "mean_Å": 2.34}, "O–W": {"for_each_molecule": 4.5, "mean_Å": 2.16}}, "share_of_the_face_hidden_from_above": 0.91, "widest_opening_from_above_Å": 1.3, "widest_opening_with_one_missing_Å": 5.1, "energy_of_adding_the_first_eV": {"r²SCAN+rVV10": -3.42, "rev-vdW-DF2": -3.03, "optB88-vdW": -3.04, "spread": "0.39 eV (11%)"}, "loss_by_H₂O": {"equation": "C₅H₇O₂* + H₂O → Hacac + OH*", "doubts": ["Some of these results are doubtful; see the notes after them."], "note": "In r²SCAN+rVV10 its top is crossed far faster than this, and the rate is set by the escape of what leaves.", "reaction_energy_with_the_by_product_adsorbed_eV": {"r²SCAN+rVV10": 0.06, "rev-vdW-DF2": 0.15, "optB88-vdW": 0.13, "spread": "0.09 eV"}, "reaction_energy_with_the_by_product_in_the_gas_eV": {"r²SCAN+rVV10": 2.45, "rev-vdW-DF2": 2.14, "optB88-vdW": 2.11, "spread": "0.34 eV (14%)"}, "the_same_with_the_product_settled_to_a_lower_form_which_the_rates_do_not_use_eV": {"r²SCAN+rVV10": 1.88, "rev-vdW-DF2": 1.63, "optB88-vdW": 1.62, "spread": "0.26 eV (14%)"}, "vibrations": "calculated", "notes_on_the_results": {"doubts": ["The layer is crowded, in that its weakest molecule gains 0.5 eV less than a lone one in r²SCAN+rVV10. Any one molecule's loss can relieve that, so a fast loss may only thin the layer."]}}}, "Si₃N₄": {"form": "a layer of C₅H₇O₂ from Hacac, held by O–Si bonds, in place of some of the face's NH₂ (Hacac + NH₂* → C₅H₇O₂* + NH₃)", "molecules_in_the_cell": 4, "molecules_per_nm2": 3.4, "height_Å": 4.0, "bonds_to_the_face": {"O–Si": {"for_each_molecule": 1.0, "mean_Å": 1.68}}, "hydrogen_bonds": {"the face's N–H to its O": {"for_each_molecule": 1.0, "mean_Å": 2.02}}, "share_of_the_face_hidden_from_above": 0.93, "widest_opening_from_above_Å": 1.2, "widest_opening_with_one_missing_Å": 3.9, "face's_protons_left_in_the_cell": {"N–H": 7}, "energy_of_adding_the_first_eV": {"r²SCAN+rVV10": -0.43, "rev-vdW-DF2": -0.37, "optB88-vdW": -0.56, "HSE06-D3(BJ)": -0.5, "ωB97M-V": -0.58, "spread": "0.21 eV (49%)"}, "notes_on_the_results": {"doubts": ["By r²SCAN+rVV10 this form wouldn't be taken up in 100 s at 100 Pa and then stay for a second, between 100 and 300 °C, so the layer may not form."]}}}, "precursor_on_a_full_layer": {"W(110)": {"cell": "1.48 nm², with 140 atoms in the slab and its layer, 2×2 k-points and a cutoff of 540 eV", "not_searched": ["The products of an attack at the O that anchors the inhibitor, with a ligand going to the face's W didn't keep their bonds as DFT relaxed them."], "whole_molecule": {"held_by": "no bond or hydrogen bond, going by distances", "shortest_distances_Å": {"its H to an inhibitor's H": 2.21}, "height_of_its_Hf_above_the_undisturbed_layer's_highest_heavy_atom_Å": 3.3, "bader_charge_of_the_bound_molecule_e": 0.0, "binding_energy_eV": {"r²SCAN+rVV10": -0.92, "rev-vdW-DF2": -0.75, "optB88-vdW": -1.15, "spread": "0.40 eV (43%)"}, "vibrations": "estimated", "desorption": {"log10_prefactor_per_second_at_250_C": 19.9, "log10_rate_constant_per_second": {"r²SCAN+rVV10": [10.2, 12.1, "at once"], "rev-vdW-DF2": [12.2, "at once", "at once"], "optB88-vdW": [7.5, 9.9, 11.5], "spread": [4.7, null, null]}}}, "fastest_reaction_by_r²SCAN+rVV10_at_250_C": {"equation": "Hf(OiPr)₄ → C₁₂H₂₇HfO₄* + H*, by C–H scission", "doubts": ["Some of these results are doubtful; see the notes after them."], "sort": "scission of one of its C–H bonds", "lengths_at_its_top_Å": {"C–H, parting": 1.61}, "reaction_energy_eV": {"r²SCAN+rVV10": 0.47, "rev-vdW-DF2": 0.84, "optB88-vdW": 0.59, "spread": "0.37 eV (79%)"}, "vibrations": "estimated", "log10_prefactor_per_second_at_250_C": 10.2, "notes_on_the_results": {"doubts": ["By r²SCAN+rVV10 at 250 °C its H could return within a second, so its rate holds only if that H is carried off."]}}, "other_reactions": [{"equation": "Hf(OiPr)₄ → Hf(OiPr)₃* + OiPr*", "doubts": ["Some of these results are doubtful; see the notes after them."], "r²SCAN+rVV10": {"reaction_energy_eV": 1.03}, "notes_on_the_results": {"doubts": ["At 250 °C its product mostly falls back.", "Its saddle wasn't followed down to the reactants and the products."]}}]}, "Si₃N₄": "It isn't given here, since this layer isn't shown to stay at any of these temperatures, by any of the methods."}, "precursor_on_a_layer_with_one_molecule_missing": {"W(110)": {"cell": "1.48 nm², with 126 atoms in the slab and its layer, 2×2 k-points and a cutoff of 540 eV", "not_searched": ["No further reaction was searched, since in the learned potential the precursor reacts freely with the face itself."], "whole_molecule": {"held_by": "bonding of its Hf to an inhibitor's O and bonding of its O to the face's W", "shortest_distances_Å": {"its O to the face's W": 2.12, "its Hf to an inhibitor's O": 2.14}, "height_of_its_Hf_above_the_undisturbed_layer's_highest_heavy_atom_Å": 0.4, "bader_charge_of_the_bound_molecule_e": 0.01, "binding_energy_eV": {"r²SCAN+rVV10": -1.38, "rev-vdW-DF2": -0.94, "optB88-vdW": -1.42, "spread": "0.48 eV (35%)"}, "vibrations": "estimated", "desorption": {"log10_prefactor_per_second_at_250_C": 23.9, "log10_rate_constant_per_second": {"r²SCAN+rVV10": [8.3, 11.3, "at once"], "rev-vdW-DF2": ["at once", "at once", "at once"], "optB88-vdW": [7.8, 10.9, 13.0]}}}}, "Si₃N₄": "It isn't given here, since this layer isn't shown to stay at any of these temperatures, by any of the methods."}, "comparison": {"about": "These are calculated steps on ideal slabs, and no forecast of whether or where a film grows, even where the methods agree. A rule that we built on such steps called 22 of 50 published cases of selective deposition rightly (44%), where always saying “no selectivity” gets 25. What follows comes from the same states as the rates above. The precursor's uptake is how often an empty site gains it for at least a second. Where the bound molecule stays that long, every collision is assumed to count, less any that a calculated saddle before that state turns back. Otherwise it's the collisions times the chance of its likeliest reaction that leaves its central atom there. It has a range where a product can fall back or carry that atom off, or where the whole molecule, if it ignored its neighbours, would fill most sites but leaves within a second, as the further step that uses that state up takes a second or no time. Where r²SCAN+rVV10 has a by-product leave within that second, its calculated exit is the further step, and gives no range. By our own criterion the inhibitor stays where a lone molecule takes the layer's form within 100 s at 100 Pa, and then can't return to the gas within a second. A form that loses an H to a metal, or an acidic one to a bare metallic nitride's N or a metal's adsorbed O (whose hop to the metal is assumed), stays instead unless it's over 0.2 eV uphill in free energy, with that H adsorbed or gone as H₂ at 0.1 Pa, and always where we lack the H's energy. The layer is then taken to be complete, unless heat removes one of its molecules, or takes one over the top of a scission on a metal (other than a β hydrogen's), within a second, which may only thin it, and the precursor then has no rate. Nor has it where a form that wouldn't last crosses such a top, or loses one of two fragments other than H, sooner than it returns to the gas. Otherwise, where no form stays the surface is taken to be clean, though a few molecules may still break there, and where only another form does, whose layer wasn't calculated, the precursor has no rate. A layer is full by our own cut-off on what a further molecule gains, and a missing molecule's site is as it was before the inhibitor came. Further bonds, cross-links and reactions of a molecule's leftover ligands are left out, and only a few sorts of loss were searched. A form that has given off a by-product is assumed not to return, though on a hydroxylated oxide it might, by taking a neighbouring OH's proton.", "the_inhibitor's_fate": {"W(110)": {"note": "These leave out its decomposition, which has no calculated rate.", "r²SCAN+rVV10": ["stays unless it decomposes", "stays unless it decomposes", "stays unless it decomposes"], "rev-vdW-DF2": ["stays unless it decomposes", "stays unless it decomposes", "stays unless it decomposes"], "optB88-vdW": ["stays unless it decomposes", "stays unless it decomposes", "stays unless it decomposes"]}, "Si₃N₄": {"r²SCAN+rVV10": ["reacts too slowly to stay", "reacts too slowly to stay", "reacts too slowly to stay"], "rev-vdW-DF2": ["reacts too slowly to stay", "reacts too slowly to stay", "reacts too slowly to stay"], "optB88-vdW": ["reacts too slowly to stay", "reacts too slowly to stay", "reacts too slowly to stay"], "HSE06-D3(BJ)": ["reacts too slowly to stay", "reacts too slowly to stay", "reacts too slowly to stay"], "ωB97M-V": ["reacts too slowly to stay", "reacts too slowly to stay", "reacts too slowly to stay"]}}, "log10_of_the_precursor's_uptake_on_W(110)_over_that_on_Si₃N₄": {"without the inhibitor": {"r²SCAN+rVV10": [0.0, 0.0, 0.5], "rev-vdW-DF2": [0.1, 1.6, 2.9], "optB88-vdW": [0.0, 0.0, 0.2], "spread": [0.1, 1.6, 2.7]}}, "at_250_C": {"the inhibitor": "By r²SCAN+rVV10, on W(110) the inhibitor stays unless it decomposes, and on Si₃N₄ it reacts too slowly to stay. On W(110) the layer's form comes from scission of its O–H bond, but a lone molecule mostly reacts by scission of one of its C–H bonds, from which no way to that form was calculated. On W(110) no rate is given for the layer's loss by heat. On Si₃N₄ the inhibitor would react in about 10^4.3 s, so a longer dose or a slightly lower barrier would leave some of it. On Si₃N₄ the inhibitor's own barrier is rough, as its top is no saddle.", "without the inhibitor": "By r²SCAN+rVV10, on W(110) the precursor binds by 4.0 eV and stays, and is assumed to be taken up at every collision, which is an upper limit, as any barrier on its way in is left out. On Si₃N₄ the precursor is taken up by reacting (N–H* + Hf(OiPr)₄ → N–Hf(OiPr)₃* + iPrOH), at about 10^4 s⁻¹. Its calculated uptake is within tenfold on the two by r²SCAN+rVV10 and optB88-vdW, but at least tenfold faster on W(110) by rev-vdW-DF2. It's over 1 s⁻¹ on both by all 3 methods."}}, "run_times": {"about": "Measured hours of all the calculations that this pair draws on, most of which other records share. A card is a GPU.", "programs": ["dft", "dft", "PET-MAD-S 1.6.0", "dft-python", "simple-dftd3 1.7"], "r²SCAN+rVV10": {"core_hours": 2281.17}, "rev-vdW-DF2": {"core_hours": 154.84}, "optB88-vdW": {"core_hours": 155.81}, "HSE06-D3(BJ)": {"core_hours": 20.54, "card_hours": 0.11}, "ωB97M-V": {"core_hours": 118.6, "card_hours": 0.19}, "searches, and other runs": {"core_hours": 579.35, "card_hours": 0.32}}}